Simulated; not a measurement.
{"formula": "ZnVF6", "space_group": "P-1", "property": "orbital make-up of the electronic states", "method": {"name": "r²SCAN+U (U = 1 eV on V), with Löwdin's projections of the states", "program": "our DFT code", "known_error": "In our tests on eleven compounds of Cr to Ni, VASP's U, which acts on other orbitals than our DFT code's, gave the d states 1 to 9 points more of the valence edge, in one made the lowest empty state another band's, and moved the d states' centre up by up to 0.4 eV and the anion's p down by up to 0.6 in the five where those were compared, while another choice of orbitals often changes a share by 10 to 60% of itself."}, "notes": ["Our DFT code projects the states on free atoms' orbitals, made orthogonal by Löwdin's method, and our own script averages over energy, so counts and shares are approximate.", "A shell's centre is the mean energy of the middle 80% of its filled states, over all its element's atoms, and its marks are the means around their 10% and 90% points. Its count includes its share of the bonds, so a formally empty shell has one too.", "What a shell has below the lowest energy that is counted, as in the 2s bands of N, O and F, is left out, so its count can be short.", "In our tests against measurement (in arXiv:1505.05245 and arXiv:2007.11150), r²SCAN put the d states of Zn and Cd 1.6 to 3.2 eV too high.", "Energies are from the valence-band top, and states are counted down to −12 eV, or −17 for Zn 3d. A shell may have gaps between its marks, so its centre is a mean and needn't be a level. Weight in a distant band can pull a mark far out, and the centre too.", "The U lowers the filled states of the shell that it acts on and raises the empty ones, so these figures depend on its size.", "The shares of the highest filled and the lowest empty state are means over any states that are degenerate with them. Those within 0.3 eV can differ, since a flatter band nearby can outweigh that state.", "The rest of the states lies in shells that aren't named, such as most elements' outer s, or in no orbital, as between the atoms. Most metals' empty p shells aren't projected on, so their neighbours' counts and shares take in part of that weight.", "The remaining notes are on the crystal's structure and ground state.", "In our tests on five chlorides and bromides, the gap in r²SCAN with a U was up to 1.5 eV too narrow. We have tested no fluoride, whose gap may be several eV too narrow.", "r²SCAN+U can choose the wrong magnetic order, or give one to a crystal that really has none.", "A U can give moments to a compound with one d electron that really has none, as it does the metal SrVO₃, and VO₂, whose ions really pair.", "With a U, an order of the d orbitals can distort a crystal far more than it really does."], "caution": "The crystal's structure or ground state is in some doubt; see the notes after the results.", "structure": {"cell": {"a": 5.01, "b": 5.016, "c": 5.332, "alpha": 62.79, "beta": 62.13, "gamma": 60.52}, "sites": [["Zn", "1a", 0, 0, 0], ["V", "1h", 0.5, 0.5, 0.5], ["F", "2i", 0.1365, 0.7385, 0.7426], ["F", "2i", 0.268, 0.6219, 0.2577], ["F", "2i", 0.3834, 0.1448, 0.7347]], "relaxed_in": "r²SCAN+U (U = 1 eV on V)", "starting_structure": "a calculated one from the Materials Project"}, "values": {"filled_shells": {"Zn 3d": {"electrons_per_atom": 9.9, "centre_eV": -4.27, "lower_mark_eV": -6.1, "upper_mark_eV": -2.3}, "V 3d": {"electrons_per_atom": 2.7, "centre_eV": -4.06, "lower_mark_eV": -6.6, "upper_mark_eV": -0.1}, "F 2p": {"electrons_per_atom": 5.6, "centre_eV": -4.19, "lower_mark_eV": -6.3, "upper_mark_eV": -2.6}}, "shares_within_0.3_eV_of_the_valence_band_top_percent": {"V 3d": 68, "F 2p": 28, "Zn 3d": 1, "the rest": 3}, "shares_within_0.3_eV_of_the_conduction_band_bottom_percent": {"V 3d": 79, "F 2p": 19, "the rest": 2}, "shares_of_the_highest_filled_state_percent": {"V 3d": 66, "F 2p": 29, "Zn 3d": 3, "the rest": 2}, "shares_of_the_lowest_empty_state_percent": {"V 3d": 79, "F 2p": 16, "the rest": 5}, "other_spins_edge_below_the_valence_band_top_eV": 1.9, "other_spins_edge_above_the_conduction_band_bottom_eV": 0.74, "top_and_bottom_have_opposite_spins": false}, "ground_state": {"method": "r²SCAN+U", "program": "our DFT code", "energy_above_hull_meV_per_atom": 0, "magnetic_order": "ferromagnetic", "kind_of_order_is_decided_in_this_method": false}, "notes_on_the_results": {"notes": ["The remaining notes are on the crystal's structure and ground state.", "The crystal's relaxation began in space group R-3 with 8 atoms in the primitive cell, and didn't keep that symmetry.", "The magnetic order is undecided, since the lowest states are too close to rank with confidence.", "The gap depends on the order: in r²SCAN+U and on the same k-points, another state, with opposed spins and no net moment, has a gap that is 0.06 eV wider.", "The electrons with a U may settle in several states, and this is the lowest that a search found in this cell."]}, "run_times": {"this_property": ["Our DFT code, r²SCAN+U single point with density of states (8 atoms, 6×6×6 k-mesh, 2,184-point k-mesh for the density of states, spin-polarised): 55 s on 16 vCPUs (AMD EPYC)."]}}